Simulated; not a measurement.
{"formula": "TiV5", "space_group": "Cmmm", "property": "electric field gradients and quadrupole couplings", "method": {"name": "r²SCAN", "program": "dft", "known_error": "In our tests on 74 crystals, none a known magnet or with a U, 83 quadrupole couplings lay typically 10% from the measured ones, but small ones can be far off, and in four salts with nearly degenerate d orbitals Fe's Mössbauer splittings were mostly 1.6 to 3 times too large."}, "notes": ["The gradients are for atoms at rest. Vzz is the tensor's principal value of largest size. A coupling is the size of eQVzz/h, for the isotope's tabulated quadrupole moment Q (Stone, IAEA, INDC(NDS)-0833, 2021). A site's number counts its element's sites in the structure's order.", "The gradients are those of the magnetic state, whose order, uneven filling of the orbitals or slight distortion can give a site a gradient or an asymmetry that the structure's symmetry forbids. Where it makes a site's atoms differ, the largest is given. An NQR line leaves out the hyperfine field of that order, which would split it.", "The remaining notes are on the crystal's structure and ground state.", "r²SCAN can give a metal moments that are too large, or that the real one lacks, and can choose the wrong order.", "r²SCAN's large moments on V made several metals' volumes over 5% too large in our tests."], "caution": "Some of these results are doubtful; see the notes after them.", "values": {"sites": {"Ti": {"Vzz_1e21_V_per_m2": -1.12, "asymmetry": 0.18, "isotope": "49Ti", "quadrupole_coupling_size_MHz": 6.72, "highest_NQR_line_MHz": 1.44}, "V1": {"Vzz_1e21_V_per_m2": 1.53, "asymmetry": 0.36, "Vzz_axis": "along a", "isotope": "51V", "quadrupole_coupling_size_MHz": 1.92, "highest_NQR_line_MHz": 0.407}, "V2": {"Vzz_1e21_V_per_m2": 0.41, "asymmetry": 0.41, "Vzz_axis": "along b", "isotope": "51V", "quadrupole_coupling_size_MHz": 0.518, "highest_NQR_line_MHz": 0.109}, "V3": {"Vzz_1e21_V_per_m2": -0.87, "asymmetry": 0.39, "Vzz_axis": "along a", "isotope": "51V", "quadrupole_coupling_size_MHz": 1.1, "highest_NQR_line_MHz": 0.231}}}, "structure": {"cell": {"a": 4.322, "b": 12.985, "c": 3.06}, "sites": [["Ti", "2a", 0, 0, 0], ["V", "2c", 0.5, 0, 0.5], ["V", "4i", 0, 0.3333, 0], ["V", "4j", 0, 0.1741, 0.5]], "relaxed_in": "r²SCAN", "starting_structure": "a calculated one from the Alexandria database"}, "ground_state": {"method": "r²SCAN", "program": "dft", "energy_above_hull_meV_per_atom": 18, "magnetic_order": "antiferromagnetic"}, "notes_on_the_results": {"notes": ["By Löwdin's projections, V1's d orbitals hold 3.97 electrons, and dxy + dx²−y² − (dxz + dyz)/2 − dz² is −0.03, with z along the axis of Vzz; V2's d orbitals hold 4.03 electrons, and dxy + dx²−y² − (dxz + dyz)/2 − dz² is −0.01, with z along the axis of Vzz; V3's d orbitals hold 3.96 electrons, and dxy + dx²−y² − (dxz + dyz)/2 − dz² is 0.00, with z along the axis of Vzz. These counts move charge from anions to cations, so they compare only between sites with like neighbours, and to about 0.03 electron. A positive imbalance makes Vzz more positive, but uneven p orbitals, which aren't counted, often outweigh it.", "At Ti, a coarser mesh of k-points may change the gradient by up to a quarter, or by 0.04 × 10²¹ V/m² where it is small."]}, "run_times": {"this_property": ["r²SCAN single point with electric field gradients, 2 runs (12 atoms, spin-polarised): 53 s (540 k-points) and 92 s (1,125 k-points) on 16 vCPUs (Intel Xeon).", "r²SCAN single point (12 atoms, 540 k-points, spin-polarised): 84 s on 16 vCPUs (Intel Xeon).", "Together these used 61 vCPU-minutes."]}}